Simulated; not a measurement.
{"series": "Capture at the (+2/+1) level of Sn_Hf in monoclinic HfO₂, alone and with a neighbouring defect", "what_changes": "the neighbour", "about": "These values are gathered from the members' own records, and the series may have further members that aren't given here. A pair of members is compared in the methods that have both. The methods disagree on it if two put it in opposite orders, each by more than any stated margin, and it's otherwise too close to tell if one is within that margin. Signs are counted likewise. A percentage is null where the mean size is within the margin. Agreement between methods doesn't show that they're right.", "quantities": [{"quantity": "the level above the valence band, in eV", "methods_and_checks": ["DFT, in supercells of 120 to 224 sites, with the screened hybrid HSE06, r²SCAN with 1/ε∞ of exact exchange (DD-r²SCAN), the middle-range hybrid HISS and plain r²SCAN. Each has its own band edges and its own curves, along the line between the two charges' minima. A small v is a vacancy. HSE06's levels passed their lab check, missing 55 measured ones, mostly in Si, Ge and GaN, by 0.13 eV on average (10% of the gap), while HISS's and r²SCAN's failed it. HSE06's differences within a host missed by 0.14 eV, nearly their own mean size, its only three in oxides were about 0.4 eV too shallow, and no gate oxide or silicon nitride was checked."], "members": [{"member": "Sn_Hf–N_i", "note": "Its own record has further notes.", "HSE06": 2.05, "DD-r²SCAN": 2.53, "HISS": 2.68, "r²SCAN": 1.22}, {"member": "Sn_Hf–O_i", "note": "Its own record has further notes.", "HSE06": 0.94, "DD-r²SCAN": 1.22, "HISS": 1.46, "r²SCAN": 0.02}, {"member": "Mg_Hf–Sn_Hf", "note": "Its own record has further notes. The search for starts, in HSE06 or r²SCAN, met a state well under its own lowest Mg_Hf–Sn_Hf(+2), at this charge or another, in which the host had rearranged further or another defect had formed. That state wasn't taken as a start. The search for starts, in HSE06 or r²SCAN, met a state well under its own lowest Mg_Hf–Sn_Hf(+1), at this charge or another, in which the host had rearranged further or another defect had formed. That state wasn't taken as a start.", "DD-r²SCAN": 0.65, "HISS": 0.68}, {"member": "Sc_Hf–Sn_Hf", "note": "Its own record has further notes. Its +1 is a form that was reached from a neighbouring charge, 0.16 eV (3% of the gap) under the search's, and other members may have such a form uncounted."}, {"member": "Sn_Hf–Cu_i", "note": "Its own record has further notes.", "HSE06": 2.46, "DD-r²SCAN": 3.06, "HISS": 3.0, "r²SCAN": 1.72}, {"member": "La_Hf–Sn_Hf", "note": "Its own record has further notes. The search for starts, in HSE06 or r²SCAN, met a state well under its own lowest La_Hf–Sn_Hf(+2), at this charge or another, in which the host had rearranged further or another defect had formed. That state wasn't taken as a start. The search for starts, in HSE06 or r²SCAN, met a state well under its own lowest La_Hf–Sn_Hf(+1), at this charge or another, in which the host had rearranged further or another defect had formed. That state wasn't taken as a start.", "HSE06": 0.24, "HISS": 0.77}, {"member": "Sn_Hf–W_Hf", "HSE06": 2.94, "DD-r²SCAN": 3.27, "HISS": 3.29, "r²SCAN": 2.33}]}, {"quantity": "the mean of the two charges' relaxation energies, in eV", "methods_and_checks": ["DFT, in supercells of 120 to 224 sites, with the screened hybrid HSE06, r²SCAN with 1/ε∞ of exact exchange (DD-r²SCAN), the middle-range hybrid HISS and plain r²SCAN. Each has its own band edges and its own curves, along the line between the two charges' minima. A small v is a vacancy. These missed their lab check: 20 in HSE06, mostly in GaN, were too large by 0.17 eV on average (53% of their mean), as an offset and not a factor, though changes within a host were good to 28%."], "members": [{"member": "Sn_Hf–N_i", "note": "Its own record has further notes. r²SCAN's rests on an extended curve.", "HSE06": 1.93, "DD-r²SCAN": 2.02, "HISS": 2.08, "r²SCAN": 1.81}, {"member": "Sn_Hf–O_i", "note": "Its own record has further notes. In r²SCAN the relaxation energy of Sn_Hf–O_i(+2) is from a calculated point that the curves leave out, where the carrier has partly spread.", "HSE06": 2.83, "DD-r²SCAN": 2.94, "HISS": 3.42}, {"member": "Mg_Hf–Sn_Hf", "note": "Its own record has further notes. HSE06's, DD-r²SCAN's and HISS's rest on an extended curve.", "HSE06": 1.1, "HISS": 1.39}, {"member": "Sc_Hf–Sn_Hf", "note": "Its own record has further notes. Its +1 is a form that was reached from a neighbouring charge, 0.16 eV (3% of the gap) under the search's, and other members may have such a form uncounted. HSE06's, DD-r²SCAN's and HISS's rest on an extended curve. In HSE06, DD-r²SCAN and HISS Sc_Hf–Sn_Hf(+1) changes its electronic state on the way to the conduction band, probably as its remaining hole hops to the carrier's atom."}, {"member": "Sn_Hf–Cu_i", "note": "Its own record has further notes.", "HSE06": 1.65, "HISS": 1.76, "r²SCAN": 1.5}, {"member": "La_Hf–Sn_Hf", "note": "Its own record has further notes. HSE06's, DD-r²SCAN's and HISS's rest on an extended curve.", "DD-r²SCAN": 1.31, "HISS": 1.42}, {"member": "Sn_Hf–W_Hf", "HSE06": 0.97, "DD-r²SCAN": 1.01, "r²SCAN": 0.89}]}, {"quantity": "the classical barrier to capturing an electron, in eV, where the level is in the gap and the curves give one under 2.5", "methods_and_checks": ["DFT, in supercells of 120 to 224 sites, with the screened hybrid HSE06, r²SCAN with 1/ε∞ of exact exchange (DD-r²SCAN), the middle-range hybrid HISS and plain r²SCAN. Each has its own band edges and its own curves, along the line between the two charges' minima. A small v is a vacancy. These missed their lab check: half of 16 in HSE06 were 0.12 to 2.3 eV where the measured activation energy is under 0.09, so a high one doesn't show that the real capture is slow."], "members": [{"member": "Sn_Hf–N_i", "note": "Its own record has further notes. HSE06's is not found, as the level stops moving."}, {"member": "Sn_Hf–O_i", "note": "Its own record has further notes. HSE06's, DD-r²SCAN's and r²SCAN's rest on an extended curve.", "HSE06": 0.07}, {"member": "Mg_Hf–Sn_Hf", "note": "Its own record has further notes. HSE06's is over 2.5."}, {"member": "Sc_Hf–Sn_Hf", "note": "Its own record has further notes. Its +1 is a form that was reached from a neighbouring charge, 0.16 eV (3% of the gap) under the search's, and other members may have such a form uncounted. HSE06's is over 2.5. In HSE06 Sc_Hf–Sn_Hf(+1) changes its electronic state on the way to the conduction band, probably as its remaining hole hops to the carrier's atom."}, {"member": "Sn_Hf–Cu_i", "note": "Its own record has further notes."}, {"member": "La_Hf–Sn_Hf", "note": "Its own record has further notes. HSE06's is over 2.5."}, {"member": "Sn_Hf–W_Hf", "note": "DD-r²SCAN's and r²SCAN's rest on an extended curve."}]}, {"quantity": "the classical barrier to capturing a hole, in eV, where the level is in the gap and the curves give one under 2.5", "methods_and_checks": ["DFT, in supercells of 120 to 224 sites, with the screened hybrid HSE06, r²SCAN with 1/ε∞ of exact exchange (DD-r²SCAN), the middle-range hybrid HISS and plain r²SCAN. Each has its own band edges and its own curves, along the line between the two charges' minima. A small v is a vacancy. These missed their lab check: half of 16 in HSE06 were 0.12 to 2.3 eV where the measured activation energy is under 0.09, so a high one doesn't show that the real capture is slow."], "members": [{"member": "Sn_Hf–N_i", "note": "Its own record has further notes. HSE06's, DD-r²SCAN's and r²SCAN's rest on an extended curve.", "HSE06": 0.01, "DD-r²SCAN": 0.07, "r²SCAN": 0.05}, {"member": "Sn_Hf–O_i", "note": "Its own record has further notes."}, {"member": "Mg_Hf–Sn_Hf", "note": "Its own record has further notes. HSE06's, DD-r²SCAN's and HISS's rest on an extended curve.", "DD-r²SCAN": 0.07}, {"member": "Sc_Hf–Sn_Hf", "note": "Its own record has further notes. Its +1 is a form that was reached from a neighbouring charge, 0.16 eV (3% of the gap) under the search's, and other members may have such a form uncounted. HSE06's and DD-r²SCAN's rest on an extended curve."}, {"member": "Sn_Hf–Cu_i", "note": "Its own record has further notes. r²SCAN's rests on an extended curve.", "r²SCAN": 0.0}, {"member": "La_Hf–Sn_Hf", "note": "Its own record has further notes. HSE06's, DD-r²SCAN's and HISS's rest on an extended curve.", "DD-r²SCAN": 0.06, "HISS": 0.07}, {"member": "Sn_Hf–W_Hf"}]}]}